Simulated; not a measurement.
{"film": "amorphous In–Ga–Zn oxide (In:Ga:Zn = 3:2:1)", "defect": "one F in place of an O", "series": "F atoms in place of O in amorphous In–Ga–Zn oxide (In:Ga:Zn = 3:2:1), from site to site", "method": "Plane-wave PAW DFT in our DFT code, at the one k-point (¼, ¼, ¼) and at the film's own fixed lattice. r²SCAN found the structures, with the middle of a smooth cutoff at 330 eV in the searches and then at 540 eV. HSE06, DD-PBE0 and HISS are single points at those structures, at 510 eV. DD-PBE0 has 1/ε∞ = 0.267 of exact exchange, by the film's calculated ε∞, and HISS is a double range-separated hybrid. An even number of electrons was relaxed without spin, and then tested for a lower magnetic state in r²SCAN, but not in the hybrids. \"HSE06, relaxed\" is no single point, but has each structure converged again in HSE06. At each charge DFT relaxed starting structures about the site. Where a first round of those gave a form of the wanted sort, with an even number of electrons, a learned potential proposed more. The lowest form of that sort was taken, which needn't be the lowest in the cell. Where hops were searched, it then settled, step by step, into any lower minimum that it reaches with its charge kept, either over less than 0.2 eV or, if that minimum is no hop away, by a way no higher than its lowest hop. The film wasn't annealed about it. At +1 it's the ion F⁻ at the chosen O's site, or within 2.5 Å of it. At −1, r²SCAN searched for a form that traps two further electrons on metals, of which one lies within 4.2 Å of that site or of the ion. Where there is none, or the level (+1/−1) lies over the conduction edge, it's a shallow donor as far as this search shows, and any such trap is at most metastable. Its starts had the ion at or beside its site, so that form and level are for an ion that has had no time to diffuse away. Parting into a neutral vacancy and a distant ion is often lower, and is estimated apart, where both were calculated. That adds the vacancy's formation energy to that of the added ion that is its cell's lowest in r²SCAN, with no interaction or barrier. Charge 0 wasn't searched, since all three traps of one electron that we tested gave it to the band in a larger cell. A formation energy has the Fermi level at the same method's conduction edge, counts F from ½F₂ and O from ½O₂ at rest, and has Kumagai and Oba's correction for a charge's images. A level (q/q′) is the Fermi level at which those charges' lowest forms tie. Unless they say otherwise, levels are counted from the same method's conduction edge in the perfect cell, with its atoms at rest, so a positive one is in the band. The valence edge is that cell's highest filled level, and a level under it means that the holes would rather be in the band. Two charges' forms may lie at different places, and what is calculated from both then includes the energy of that move. The edges are from a 2×2×2 mesh through Γ. Electrons that spread over more than a quarter of the atoms are the band's, and give no value. Atoms' charges and spins, lengths and harmonic wavenumbers are r²SCAN's, the last with all but the defect's own atoms held. A free energy adds the ideal gases, those atoms' modes and an O₂'s spin states, less the chosen O's three modes for each O of the film that those atoms include or replace, and no other change in the film's vibrations or edges. To see whether the glass itself had relaxed, each of r²SCAN's forms was undone and relaxed, which can miss a gain. A form one hop away wasn't, and may include one. It's the end of a hop that was recorded, and others may end lower. In, Ga and Zn count as bonded to O, F or N within 2.65, 2.35 and 2.5 Å, and to Cl within 0.35 more. Two anions are bonded within 2.1 Å, or 2.3 with Cl. A metal's count of O leaves out an added O₂. Its bond to O is broken or made if it passes that length by 0.15 Å on both sides. Coordinates are in Å from the middle of the defect's anions, or from the O that has most of a lone hole, as are a form's distances to the chosen site and to other forms. The film's change leaves out any atom that is added or taken out, with its bonds.", "film's_making": "The film is modelled by 8 cubic, periodic and stoichiometric cells of 174 atoms, with no surface and no hydrogen of their own. A learned potential cooled each from a melt, at 10 K/ps from 1,900 to 700 K, at no pressure. r²SCAN relaxed the cells to zero pressure, though a cube keeps a shear stress of about 1 GPa, and aged them: it put a vacancy (neutral, and +2) or a proton at each O, or a hydride beside each metal atom, relaxed, undid that and relaxed again, and kept any form that was over 0.04 eV lower with no O–O or metal–metal bond. A wider search can still find lower ones. A sputtered or ALD film isn't made so, and its structure may differ.", "known_errors": "At 30 sites of ten such defects in three compositions, r²SCAN's search was repeated with up to twice the starts and other random shakes. Of their 55 forms, 51 kept their energy within 0.05 eV. The other four differed by 0.3 to 0.5 eV (20 to 35% of r²SCAN's mean gap), two each way, so a search can miss a lower form. The two that fell were among the five traps beside F or Cl, so the level (+1/−1) may well be too high, there by 0.15 eV. In cells four times as large, relaxed again in r²SCAN at the lower cutoff and with no new search, 55 formation energies moved by 0.13 eV, and 39 levels by 0.12 (root mean squares; both about 9% of that gap). Those of charged added O, of two holes and of two trapped electrons moved by up to 0.5. At the same structures, 16 r²SCAN levels differed in VASP by 0.04 eV, and 47 formation energies by 0.08 (root mean squares; 3 and 6% of that gap). From each method's conduction edge, 27 two-electron levels of added O, and of N, F or Cl in an O's place, lay on average 0.60 eV higher in r²SCAN than in the RPA with G₀W₀'s edge, and 0.42 higher in HSE06 (20 and 14% of G₀W₀'s gap). DD-PBE0's and HISS's differed from the RPA's by 2 and 4% of it (root mean squares).", "lab_check": "No energy or level of this defect in an amorphous film was compared with a measurement, so those and their trends with composition are unchecked. In crystals, the enthalpies of making ZnF₂ and GaF₃ from their metals' oxides and F₂, with O₂ given off, were compared with measured ones, at 298 K and with r²SCAN's harmonic modes. HSE06's were 2.5% off (0.05 eV for each F; a root mean square), within our bar of 0.2 eV, r²SCAN's and DD-PBE0's 3%, and HISS's 6%. In crystalline In₂O₃ and ZnO, r²SCAN's search found no form that traps further electrons. That agrees with measured films of In₂O₃ and (Mg,Zn)O, in which F is a shallow donor, though most of their F gives no carrier. HSE06's gap of amorphous InGaZnO₄ is 21% under measured ones, and DD-PBE0's and HISS's are 8 to 9% over.", "cell": {"atoms": "In36 Ga24 Zn12 O102", "side_Å": 13.07, "film's_density_g/cm³": 6.15}, "site": "cell 7, site 76 (In3), an O that was chosen at random, apart from its cell's others", "that_O_in_the_perfect_film": {"its_metals_(and_how_many_O_each_has)": "In at 2.08 Å (6 O), In at 2.13 Å (5 O), In at 2.27 Å (6 O)", "Bader_charge_e": -1.27, "electron's_potential_energy_over_the_mean_at_O_eV": 0.18, "atoms_within_3.5_Å_of_it_xyz": "O 0.00 0.00 0.00; In -1.28 -0.15 -1.63; In 1.74 -1.22 -0.03; In -0.33 2.24 0.10; O -2.32 1.67 -0.47; O 2.20 -0.44 1.87; O -0.38 1.99 -2.20; O 1.71 2.52 0.18; In -1.83 0.48 2.46; O -0.86 -3.11 0.26; O -2.72 -1.62 -1.06; O -0.95 2.38 2.24; O 2.33 -1.51 -2.00"}, "cell's_gap_eV": {"r²SCAN": 1.29, "HSE06": 2.39, "DD-PBE0": 3.25, "HISS": 3.32, "HSE06, relaxed": 2.43}, "calculated_static_permittivity_in_the_correction": 14.0, "charges": [{"charge": "+1", "starting_structures": "26", "it_is": "a fluoride ion", "its_anions": [{"atom": "F", "its_metals_(and_how_many_O_each_has)": "In at 2.19 Å (5 O), In at 2.31 Å (5 O), In at 2.41 Å (5 O)", "Bader_charge_e": -0.79}], "from_the_chosen_site_Å": 0.66, "film's_change": {"furthest_move": "In by 1.18 Å", "move_over_0.5_Å": "1 In", "bonds_made": "2 In–O"}, "atoms_within_3.5_Å_xyz": "F 0.00 0.00 0.00; In -0.81 -0.20 -2.03; In 0.06 2.29 -0.26; In -1.30 0.35 1.99; O -1.87 1.67 -0.90; O -0.49 2.31 1.86; O 2.67 -0.59 1.34; O 0.13 1.77 -2.53; O -2.18 -1.70 -1.43; O 2.12 2.32 -0.29; O 0.40 0.06 3.15; O -0.38 -3.27 -0.10; O -2.24 -1.49 1.90; Ga 1.64 -1.20 2.73", "its_own_atoms'_wavenumbers_cm⁻¹": [321, 257, 179], "formation_energy_eV": {"r²SCAN": -1.46, "HSE06": -1.31, "DD-PBE0": -0.97, "HISS": -1.06, "HSE06, relaxed": -1.26}, "of_which_the_images'_correction_in_r²SCAN_eV": 0.1, "to_add_for_a_free_energy_eV": {"against": "1 bar of F₂ and 0.2 bar of O₂", "100 °C": -0.06, "250 °C": -0.09, "400 °C": -0.11}}, {"charge": "−1", "starting_structures": "43, of which 21 shared their charge with a band, or had no bond to hold it", "it_is": "a fluoride ion, with two electrons trapped near it", "its_anions": [{"atom": "F", "its_metals_(and_how_many_O_each_has)": "In at 2.14 Å (5 O), In at 2.23 Å (5 O), In at 2.45 Å (4 O)", "Bader_charge_e": -0.81}], "trapped_electrons": {"of_the_highest_filled_level": "In with 3 O has 21% (and gains 0.60 e), In with 4 O has 15% (and gains 0.39 e)", "closest_of_those_metals": "In–In at 2.92 Å, against 3.59 in the perfect film"}, "from_the_chosen_site_Å": 1.05, "film's_change": {"furthest_move": "In by 0.53 Å", "move_over_0.5_Å": "1 In", "bonds_broken": "2 In–O", "bonds_made": "1 In–O"}, "atoms_within_3.5_Å_xyz": "F 0.00 0.00 0.00; In -1.11 0.28 1.81; In 0.29 2.16 -0.49; In -0.23 -0.57 -2.37; O -1.68 1.82 -1.05; O -0.29 2.25 1.69; In 2.12 -1.66 -1.02; O 2.70 -0.75 0.88; O 0.63 -0.05 2.92; O -1.99 -1.61 1.65; O -1.83 -1.90 -1.73; O 0.39 1.67 -2.75; O 2.36 2.22 -0.51; Ga 1.87 -1.30 2.42; O -0.11 -3.45 -0.38", "its_own_atoms'_wavenumbers_cm⁻¹": [343, 284, 184], "trapped_electrons'_Kohn–Sham_level_from_the_conduction_edge_eV": {"r²SCAN": -0.27, "HSE06": -0.8, "DD-PBE0": -1.56, "HISS": -1.26, "HSE06, relaxed": -0.97}, "formation_energy_eV": {"r²SCAN": -0.2, "HSE06": -0.41, "DD-PBE0": -0.77, "HISS": -0.71, "HSE06, relaxed": -0.45}, "of_which_the_images'_correction_in_r²SCAN_eV": 0.07, "to_add_for_a_free_energy_eV": {"against": "1 bar of F₂ and 0.2 bar of O₂", "100 °C": -0.05}}], "between_the_charges'_forms_in_r²SCAN_Å": {"+1 and −1": 0.4}, "levels_from_the_conduction_edge_eV": {"(+1/−1)": {"r²SCAN": 0.63, "HSE06": 0.45, "DD-PBE0": 0.1, "HISS": 0.17, "HSE06, relaxed": 0.41}}, "stablest_of_these_charges_at_the_conduction_edge,_before_any_hop": {"r²SCAN": "+1", "HSE06": "+1", "DD-PBE0": "+1", "HISS": "+1", "HSE06, relaxed": "+1"}, "those_methods_agree_on_it": true, "formation_energy_of_this_site's_bare_vacancy,_before_any_settling_elsewhere,_by_charge_eV": {"+2": {"r²SCAN": 3.4, "HSE06": 3.46, "DD-PBE0": 4.21, "HISS": 4.39, "HSE06, relaxed": 3.53}, "0": {"r²SCAN": 3.17, "HSE06": 2.88, "DD-PBE0": 2.92, "HISS": 3.24, "HSE06, relaxed": 2.89}}, "energy_of_filling_it_from_½F₂,_with_electrons_at_the_conduction_edge_eV": {"from charge 0 to +1": {"r²SCAN": -4.62, "HSE06": -4.19, "DD-PBE0": -3.88, "HISS": -4.3, "HSE06, relaxed": -4.15}, "from charge +2 to +1": {"r²SCAN": -4.85, "HSE06": -4.78, "DD-PBE0": -5.18, "HISS": -5.45, "HSE06, relaxed": -4.78}}, "if_it_parts_into_that_vacancy_and_a_distant_ion": {"added_ions_compared_in_this_cell": 2, "formation_energy_of_the_lowest_at_−1_eV": {"r²SCAN": -2.98, "HSE06": -2.93, "DD-PBE0": -3.33, "HISS": -3.59, "HSE06, relaxed": -2.95}, "its_sum_with_the_neutral_vacancy's_eV": {"r²SCAN": 0.18, "HSE06": -0.05, "DD-PBE0": -0.41, "HISS": -0.35, "HSE06, relaxed": -0.06}, "that_sum_over_the_searched_form_at_−1_eV": {"r²SCAN": 0.38, "HSE06": 0.36, "DD-PBE0": 0.36, "HISS": 0.35, "HSE06, relaxed": 0.39}, "level_(+1/−1)_with_that_sum,_from_the_conduction_edge_eV": {"r²SCAN": 0.82, "HSE06": 0.63, "DD-PBE0": 0.28, "HISS": 0.35, "HSE06, relaxed": 0.6}}, "notes": ["At charge −1, in r²SCAN, the highest filled level lies over the conduction edge or within 0.3 eV of it, so in a larger cell the band may take its electrons.", "In r²SCAN, HSE06, DD-PBE0, HISS and relaxed HSE06 it's a shallow donor here, unless the ion can leave its site behind, and this form at −1 is at most metastable."], "note_on_the_runs": "A run of rough relaxations has up to four, with the time of all and the steps of the longest.", "run_times": ["rough r²SCAN relaxations of a search, in our DFT code, 29 runs (174 atoms): 97 to 1,537 s each on 4 vCPUs (AMD EPYC, Intel Xeon).", "relaxations with a learned potential, and not DFT (174 atoms): 5 s on one shared H100.", "r²SCAN relaxation and single point, in our DFT code, 2 runs (174 atoms): 236 to 276 s each on 8 vCPUs (AMD EPYC).", "single points in HSE06, DD-PBE0, HISS, with the search for lower states, in our DFT code, 2 runs (174 atoms): 41 to 43 s each on one H100.", "HSE06 relaxation and single point, in our DFT code, 2 runs (174 atoms): 27 to 30 s each on one H100.", "r²SCAN force constants by finite differences, in our DFT code, 3 runs (174 atoms): 198 to 262 s each on 8 vCPUs (AMD EPYC).", "the molecule F₂ in each method, with its modes, in our DFT code (2 atoms): 270 s on 8 vCPUs (AMD EPYC).", "the molecule O₂ in each method, in our DFT code (2 atoms): 291 s on 8 vCPUs (AMD EPYC).", "rough r²SCAN relaxations of a search, in our DFT code (174 atoms): 15 s on one H200.", "r²SCAN relaxation and single point, in our DFT code (174 atoms): 17 s on one H200.", "single points in HSE06, DD-PBE0, HISS, with the search for lower states, in our DFT code (174 atoms): 40 s on one H200.", "HSE06 relaxation and single point, in our DFT code (174 atoms): 29 s on one H200.", "single points in r²SCAN, HSE06, DD-PBE0, HISS, with the search for lower states, in our DFT code (174 atoms): 172 s on one H200.", "single points in HSE06, with the search for lower states, in our DFT code (174 atoms): 41 s on one H200."]}